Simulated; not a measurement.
{"formula": "BiNbO4", "space_group": "P-1", "property": "point defect", "of": {"defect": "interstitial H"}, "method": {"name": "r²SCAN supercell at one k-point, searched from several starting structures in PBEsol, corrected for its size, and set against HSE06's band edges", "program": "VASP 6.6.1, with our DFT code for the band edges and the permittivity, and pydefect 0.10.1 for the correction", "known_error": "Hydrogen's levels were 0.07 eV from measured ones on average in eight semiconductors, though in wide gaps it came out deep where a shallow state is also seen; formation energies were 0.5 eV off for Schottky and Frenkel pairs, nearly all in halides, and a like calculation of neutral oxygen vacancies was 0.8 eV off."}, "notes": ["Charges from +1 to −3 were calculated, in a supercell of 72 atoms whose images lie 9.7 Å apart. There, at one mean-value k-point, away from Γ, VASP relaxed 16 defect structures with PBEsol, and then, with r²SCAN, the best at each charge that the defect held. A relaxation stops, often at its first step in the second functional, once it is predicted to gain under 4 meV more in the first or 8 meV in the second, and that gain is counted. One that runs out of steps may have up to 50 meV left. The size correction (after Kumagai and Oba) uses a static permittivity of 23 to 68 by axis.", "Only its likeliest places were calculated, so a lower one may have been missed. Only the nearest neighbours are listed, so longer bonds may be left out. In such a compound of Bi and Nb, HSE06's gap may be too wide as well as too narrow, and the levels' depths err with it. The edges' error also passes into the formation energies of charged states, and of those with a shallow or localised carrier.", "The remaining notes are on the crystal's structure and ground state.", "A real form can lie above another if it is made at high pressure or temperature. DFT can also misrank two forms, as r²SCAN puts rutile above anatase, and hcp Co above bcc.", "With spin–orbit coupling a gap in r²SCAN is usually too narrow, so it needn't be nearer the real one than the gap without."], "caution": "Some of these results are doubtful; see the notes after them.", "structure": {"cell": {"a": 5.543, "b": 7.651, "c": 7.973, "alpha": 77.79, "beta": 89.74, "gamma": 92.86}, "sites": [["Bi", "2i", 0.2169, 0.1667, 0.1264], ["Bi", "2i", 0.2651, 0.1219, 0.6282], ["Nb", "2i", 0.255, 0.6747, 0.1779], ["Nb", "2i", 0.2768, 0.6554, 0.6783], ["O", "2i", 0.0386, 0.8442, 0.6472], ["O", "2i", 0.0626, 0.4534, 0.7177], ["O", "2i", 0.0586, 0.894, 0.1765], ["O", "2i", 0.2011, 0.6704, 0.9515], ["O", "2i", 0.3434, 0.6808, 0.4472], ["O", "2i", 0.4209, 0.448, 0.2286], ["O", "2i", 0.4599, 0.1701, 0.8612], ["O", "2i", 0.4943, 0.104, 0.3219]], "relaxed_in": "r²SCAN", "starting_structure": "a measured one from the Crystallography Open Database"}, "values": {"host_band_gap_eV": 3.84, "stable_charges": [1, -1], "further_charges_may_be_stable": true, "transition_levels": [{"charges": "+1/-1", "above_valence_band_eV": 3.2, "below_conduction_band_eV": 0.65}], "formation_energy_with_fermi_level_at_valence_band_top_eV": {"+1": -1.66, "-1": 4.74}, "formation_energy_with_fermi_level_in_mid_gap_eV": 0.27, "growth_for_these_energies": {"favours_the_defect": "most", "chemical_potentials_from_elements_at_0_K_eV": {"H": -0.71}, "in_equilibrium_with": ["H₂ gas at 1000 K and 1 bar"]}}, "ground_state": {"method": "r²SCAN", "program": "our DFT code", "energy_above_hull_meV_per_atom": 8, "magnetic_order": "none"}, "notes_on_the_results": {"notes": ["Aligned by the mean electrostatic potential, HSE06's valence-band top lies 0.48 eV below r²SCAN's, and its conduction-band bottom 0.33 eV above r²SCAN's, whose gap is 3.03 eV with the supercell's settings. These values leave out spin–orbit coupling, which narrows the ground state's gap by 0.11 eV. Unless it is said below, a deep level stays put while those edges move, so its depth changes by that edge's shift.", "The level (+1/−1) takes more than one electron at once, but there the charge 0 lies 0.05 eV higher with its electron self-trapped (and its self-interaction taken out), so near that a negative U isn't shown.", "At a charge of +1, it has 1 O at 1.00 Å. At a charge of −1, it has 1 Nb at 1.87 Å, 1 Bi at 2.13 Å and 1 O at 2.19 Å.", "The following capture's numbers are only for information, and aren't settled, since one of its two states is never stable. At a charge of 0 the defect can capture a hole from the valence-band top, which frees 3.25 eV. The atoms then move, by 1.9 amu^½ Å in mass-weighted distance, and give 0.68 eV to phonons, so the emission peaks at 2.57 eV. Of that relaxation, 0.24 eV is the correction for the cell's size, mostly for the ions' polarisation beyond it. The motion and its forces are only those within the cell. By the forces that set off that motion, the phonons' mean energy is 84 meV, and so the Huang–Rhys factor is 8.0. That makes the band 0.56 eV wide at half its height in the cold, and 0.58 eV at 300 K. The two states' parabolas cross 2.4 eV up, which is the classical barrier to capture without light. Any error in HSE06's gap passes into these energies. This capture is at the level (+1/0), 3.25 eV above the valence-band top and 0.60 eV below the conduction-band bottom. That isn't among the levels above, since the state at a charge of 0 misses being stable by 0.05 eV where it comes nearest. In that state the electron traps itself. 70% of its orbital is on one Nb, with 8% on another Nb nearby. The first Nb's 6 bonds to O, of 1.88 to 2.17 Å, lengthen by between 0.00 and 0.11 Å.", "These further numbers aren't settled. A state at a charge of −2 isn't counted, since this method can't put a further, loosely held electron on the same footing as the trapped first one. If it is counted, then by r²SCAN's own states, at +1, 0, −1 and −2, without the trapped one, (−1/−2) lies 0.19 eV below the conduction-band bottom. A carrier in a wide orbital is counted from its band edge there, and moves with it from r²SCAN to HSE06. The energy of so spread an electron depends on the cell. At its one k-point, the perfect crystal's lowest empty level lies 0.00 eV above the conduction-band bottom.", "With the Fermi level at the valence-band top, the formation energy is 1.59 eV at a charge of 0. By these runs that charge is never stable.", "H₂ is taken as no richer than at 1000 K and 1 bar, and all else is at 0 K. Steam and hydrogen's other gaseous compounds are counted only as solids at 0 K, so in a crystal that hydrogen reduces easily the true formation energy is higher. With the Fermi level less than 1.66 eV above the valence-band top its energy is below zero, so it would form until it had pushed the Fermi level back.", "The remaining notes are on the crystal's structure and ground state.", "The crystal lies 8 meV per atom above another structure of this formula, a measured one (COD 1532718) in space group Pnna.", "Without spin–orbit coupling, a wide gap in r²SCAN of an oxide of Bi is typically within about 10% of the measured edge of absorption."]}, "run_times": {"this_property": ["Our DFT code, r²SCAN single point (24 atoms, 30 k-points): 16 s on 4 vCPUs (AMD EPYC).", "Our DFT code, HSE06 single point with band energies (24 atoms, 18 k-points, bands at 1 k-point): 85 s on 16 vCPUs (AMD EPYC).", "Our DFT code, r²SCAN single point with band energies (24 atoms, 64 k-points, bands at 4 k-points): 11 s on 16 vCPUs (AMD EPYC).", "Our DFT code, r²SCAN DFPT Γ-point phonons, permittivity and Born charges with their ground state (24 atoms, 30 k-points, further k-points of its own for the field's response): 92 s on 16 vCPUs (AMD EPYC).", "pydefect, finite-size charge corrections, 24 runs: 2 to 5 s each on 4 vCPUs, summing to 61 s.", "Its runs, timed or not, include those on the perfect crystal, and any on an element, but not those behind its hull of competing phases."]}}